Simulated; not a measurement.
{"series": "The ions of VO(NH2)ₙ, in the gas", "what_changes": "the number of NH2 ligands, n", "about": "These values are gathered from the members' own records, and the series may have further members that aren't given here. A pair of members is compared in the methods that have both. The methods disagree on it if two put it in opposite orders, each by more than any stated margin, and it's otherwise too close to tell if one is within that margin. Signs are counted likewise. A percentage is null where the mean size is within the margin. Agreement between methods doesn't show that they're right.", "quantities": [{"quantity": "the vertical ionisation energy, in eV", "methods_and_checks": ["Single points in PySCF, in a triple-zeta basis with diffuse functions (quadruple zeta for CCSD(T)), on ωB97X-D3(BJ) structures, with a shared spin–orbit shift and, unless the value is vertical, zero-point energy. A member may never have been made. The check that follows covers only the members that are marked as within it. On 24 measured vertical ionisation energies of transition metals' compounds (d⁰ and d¹⁰ halides and oxides, metallocenes and two carbonyls), ωB97M-V is off by a mean of 0.22 eV (2.3%), which passes the limit of 5% that was set beforehand, as do its trends."], "members": [{"member": "VO", "note": "In the reference determinant of B2GP-PLYP-D3(BJ), VO⁺ at the neutral's structure is a mixture of spins (⟨S²⟩ is 2.20, against 2.00 for a pure triplet), which makes B2GP-PLYP-D3(BJ) less sure.", "ωB97M-V": 7.25, "PBE0-D3(BJ)": 7.5, "r²SCAN-D4": 7.61, "B2GP-PLYP-D3(BJ)": 7.26, "CCSD(T)": 7.27}, {"member": "VO(NH2)", "note": "In ωB97M-V, VO(NH2)⁺ at the neutral's structure is a mixture of spins (⟨S²⟩ is 0.92, against 0.75 for a pure doublet), and no energy is corrected for that.", "ωB97M-V": 8.06, "PBE0-D3(BJ)": 7.97, "r²SCAN-D4": 7.69, "B2GP-PLYP-D3(BJ)": 8.36, "CCSD(T)": 7.84}, {"member": "VO(NH2)2", "note": "ωB97M-V is 0.45 eV from CCSD(T) for this value, so the main value is unsure. CCSD(T) is unsure, since its triples move it by 0.72 eV for this value.", "ωB97M-V": 8.31, "PBE0-D3(BJ)": 8.2, "r²SCAN-D4": 7.87, "B2GP-PLYP-D3(BJ)": 7.39, "CCSD(T)": 7.86}, {"member": "VO(NH2)3", "note": "In the reference determinant of CCSD(T), VO(NH2)3⁺ at the neutral's structure is a mixture of spins (⟨S²⟩ is 1.05, against 0.75 for a pure doublet), which makes CCSD(T) and B2GP-PLYP-D3(BJ) less sure.", "ωB97M-V": 8.93, "PBE0-D3(BJ)": 8.66, "r²SCAN-D4": 8.5, "B2GP-PLYP-D3(BJ)": 9.18, "CCSD(T)": 8.88}], "agreement": {"margin": 0.05, "all methods": {"on_each_member's_sign": {"agree": 4, "disagree": 0}, "on_each_pair's_order": {"agree": 5, "disagree": 1}}, "PBE0-D3(BJ) against ωB97M-V": {"on_each_member's_sign": {"agree": 4, "disagree": 0}, "on_each_pair's_order": {"agree": 6, "disagree": 0}, "mean_difference": -0.055, "mean_absolute_difference_as_percent_of_the_mean_size": 2.2, "mean_absolute_difference_in_changes_between_members_as_percent_of_their_mean_size": 29.9}, "r²SCAN-D4 against ωB97M-V": {"on_each_member's_sign": {"agree": 4, "disagree": 0}, "on_each_pair's_order": {"agree": 6, "disagree": 0}, "mean_difference": -0.22, "mean_absolute_difference_as_percent_of_the_mean_size": 4.9, "mean_absolute_difference_in_changes_between_members_as_percent_of_their_mean_size": 46.5}, "B2GP-PLYP-D3(BJ) against ωB97M-V": {"on_each_member's_sign": {"agree": 4, "disagree": 0}, "on_each_pair's_order": {"agree": 5, "disagree": 1}, "mean_difference": -0.09, "mean_absolute_difference_as_percent_of_the_mean_size": 4.5, "mean_absolute_difference_in_changes_between_members_as_percent_of_their_mean_size": 73.7}, "CCSD(T) against ωB97M-V": {"on_each_member's_sign": {"agree": 4, "disagree": 0}, "on_each_pair's_order": {"agree": 5, "disagree": 0, "too_close_to_tell": 1}, "mean_difference": -0.175, "mean_absolute_difference_as_percent_of_the_mean_size": 2.3, "mean_absolute_difference_in_changes_between_members_as_percent_of_their_mean_size": 29.9}}}, {"quantity": "the adiabatic ionisation energy, in eV", "methods_and_checks": ["Single points in PySCF, in a triple-zeta basis with diffuse functions (quadruple zeta for CCSD(T)), on ωB97X-D3(BJ) structures, with a shared spin–orbit shift and, unless the value is vertical, zero-point energy. A member may never have been made. Each ion has the lowest form that any start reached. Other isomers weren't searched for, and may lie lower. The check that follows covers only the members that are marked as within it. On 23 measured adiabatic ionisation energies of transition metals' compounds (small oxides, carbonyls, Cp compounds and three monofluorides), ωB97M-V is off by a mean of 0.22 eV (2.9%), which passes the limit of 5% that was set beforehand, as do its trends."], "members": [{"member": "VO", "note": "It's within the check.", "ωB97M-V": 7.2, "PBE0-D3(BJ)": 7.46, "r²SCAN-D4": 7.6, "B2GP-PLYP-D3(BJ)": 7.22, "CCSD(T)": 7.28}, {"member": "VO(NH2)", "note": "In the reference determinant of B2GP-PLYP-D3(BJ), VO(NH2)⁺ is a mixture of spins (⟨S²⟩ is 1.00, against 0.75 for a pure doublet), which makes B2GP-PLYP-D3(BJ) less sure.", "ωB97M-V": 7.52, "PBE0-D3(BJ)": 7.44, "r²SCAN-D4": 7.17, "B2GP-PLYP-D3(BJ)": 7.24, "CCSD(T)": 7.22}, {"member": "VO(NH2)2", "note": "ωB97M-V is 0.39 eV from CCSD(T) for this value, so the main value is unsure. CCSD(T) is unsure, since its triples move it by 0.62 eV for this value.", "ωB97M-V": 8.02, "PBE0-D3(BJ)": 7.91, "r²SCAN-D4": 7.63, "B2GP-PLYP-D3(BJ)": 7.27, "CCSD(T)": 7.63}, {"member": "VO(NH2)3", "note": "In the reference determinant of CCSD(T), VO(NH2)3⁺ is a mixture of spins (⟨S²⟩ is 0.92, against 0.75 for a pure doublet), which makes CCSD(T) and B2GP-PLYP-D3(BJ) less sure.", "ωB97M-V": 8.52, "PBE0-D3(BJ)": 8.34, "r²SCAN-D4": 8.23, "B2GP-PLYP-D3(BJ)": 8.65, "CCSD(T)": 8.49}], "agreement": {"margin": 0.05, "all methods": {"on_each_member's_sign": {"agree": 4, "disagree": 0}, "on_each_pair's_order": {"agree": 3, "disagree": 1, "too_close_to_tell": 2}}, "PBE0-D3(BJ) against ωB97M-V": {"on_each_member's_sign": {"agree": 4, "disagree": 0}, "on_each_pair's_order": {"agree": 5, "disagree": 0, "too_close_to_tell": 1}, "mean_difference": -0.0275, "mean_absolute_difference_as_percent_of_the_mean_size": 2.0, "mean_absolute_difference_in_changes_between_members_as_percent_of_their_mean_size": 30.3}, "r²SCAN-D4 against ωB97M-V": {"on_each_member's_sign": {"agree": 4, "disagree": 0}, "on_each_pair's_order": {"agree": 4, "disagree": 1, "too_close_to_tell": 1}, "mean_difference": -0.157, "mean_absolute_difference_as_percent_of_the_mean_size": 4.6, "mean_absolute_difference_in_changes_between_members_as_percent_of_their_mean_size": 54.5}, "B2GP-PLYP-D3(BJ) against ωB97M-V": {"on_each_member's_sign": {"agree": 4, "disagree": 0}, "on_each_pair's_order": {"agree": 3, "disagree": 0, "too_close_to_tell": 3}, "mean_difference": -0.22, "mean_absolute_difference_as_percent_of_the_mean_size": 3.8, "mean_absolute_difference_in_changes_between_members_as_percent_of_their_mean_size": 65.9}, "CCSD(T) against ωB97M-V": {"on_each_member's_sign": {"agree": 4, "disagree": 0}, "on_each_pair's_order": {"agree": 5, "disagree": 1}, "mean_difference": -0.16, "mean_absolute_difference_as_percent_of_the_mean_size": 2.6, "mean_absolute_difference_in_changes_between_members_as_percent_of_their_mean_size": 37.7}}}, {"quantity": "the adiabatic electron affinity, in eV", "methods_and_checks": ["Single points in PySCF, in a triple-zeta basis with diffuse functions (quadruple zeta for CCSD(T)), on ωB97X-D3(BJ) structures, with a shared spin–orbit shift and, unless the value is vertical, zero-point energy. A member may never have been made. Each ion has the lowest form that any start reached. Other isomers weren't searched for, and may lie lower. The check that follows covers only the members that are marked as within it. On 36 measured adiabatic electron affinities of transition metals' compounds (mostly oxides and carbonyls, with only two halides), ωB97M-V is off by a mean of 0.20 eV (9.8%), which passes the limit of 12% that was set beforehand, as do its trends."], "members": [{"member": "VO", "note": "It's within the check. In the reference determinant of CCSD(T), VO⁻ is a mixture of spins (⟨S²⟩ is 2.18, against 2.00 for a pure triplet), which makes CCSD(T) and B2GP-PLYP-D3(BJ) less sure.", "ωB97M-V": 1.14, "PBE0-D3(BJ)": 0.93, "r²SCAN-D4": 0.85, "B2GP-PLYP-D3(BJ)": 0.96, "CCSD(T)": 1.2}, {"member": "VO(NH2)", "ωB97M-V": 1.18, "PBE0-D3(BJ)": 1.3, "r²SCAN-D4": 1.36, "B2GP-PLYP-D3(BJ)": 1.18, "CCSD(T)": 1.31}, {"member": "VO(NH2)2", "ωB97M-V": 0.93, "PBE0-D3(BJ)": 0.83, "r²SCAN-D4": 0.58, "B2GP-PLYP-D3(BJ)": 0.55, "CCSD(T)": 0.71}, {"member": "VO(NH2)3", "note": "ωB97M-V is 0.36 eV from CCSD(T) for this value, so the main value is unsure. CCSD(T) is unsure, since its triples move it by 0.63 eV for this value.", "ωB97M-V": 1.23, "PBE0-D3(BJ)": 1.03, "r²SCAN-D4": 0.69, "B2GP-PLYP-D3(BJ)": 0.55, "CCSD(T)": 0.88}], "agreement": {"margin": 0.05, "all methods": {"on_each_member's_sign": {"agree": 4, "disagree": 0}, "on_each_pair's_order": {"agree": 2, "disagree": 1, "too_close_to_tell": 3}}, "PBE0-D3(BJ) against ωB97M-V": {"on_each_member's_sign": {"agree": 4, "disagree": 0}, "on_each_pair's_order": {"agree": 4, "disagree": 0, "too_close_to_tell": 2}, "mean_difference": -0.0975, "mean_absolute_difference_as_percent_of_the_mean_size": 14.1, "mean_absolute_difference_in_changes_between_members_as_percent_of_their_mean_size": 116.0}, "r²SCAN-D4 against ωB97M-V": {"on_each_member's_sign": {"agree": 4, "disagree": 0}, "on_each_pair's_order": {"agree": 3, "disagree": 1, "too_close_to_tell": 2}, "mean_difference": -0.25, "mean_absolute_difference_as_percent_of_the_mean_size": 30.4, "mean_absolute_difference_in_changes_between_members_as_percent_of_their_mean_size": 236.2}, "B2GP-PLYP-D3(BJ) against ωB97M-V": {"on_each_member's_sign": {"agree": 4, "disagree": 0}, "on_each_pair's_order": {"agree": 2, "disagree": 1, "too_close_to_tell": 3}, "mean_difference": -0.31, "mean_absolute_difference_as_percent_of_the_mean_size": 27.7, "mean_absolute_difference_in_changes_between_members_as_percent_of_their_mean_size": 238.3}, "CCSD(T) against ωB97M-V": {"on_each_member's_sign": {"agree": 4, "disagree": 0}, "on_each_pair's_order": {"agree": 3, "disagree": 1, "too_close_to_tell": 2}, "mean_difference": -0.095, "mean_absolute_difference_as_percent_of_the_mean_size": 17.0, "mean_absolute_difference_in_changes_between_members_as_percent_of_their_mean_size": 183.0}}}, {"quantity": "the peak of the total cross section for ionisation by electrons, in Å²", "methods_and_checks": ["The binary-encounter-Bethe (BEB) model, on PySCF's Hartree–Fock orbitals with its threshold moved to DFT's ionisation energy, or on G₀W₀'s levels from ωB97X-D3(BJ). Both have core potentials beyond Ne. On 1 measured peak cross section of a transition metal's compound, BEB on Hartree–Fock's levels is off by 0.30 Å² (2.0%), but that is too few to judge."], "members": [{"member": "VO", "BEB on Hartree–Fock's levels": 5.26, "BEB on G₀W₀'s levels": 6.26}, {"member": "VO(NH2)", "BEB on Hartree–Fock's levels": 7.77, "BEB on G₀W₀'s levels": 9.06}, {"member": "VO(NH2)2", "BEB on Hartree–Fock's levels": 9.63, "BEB on G₀W₀'s levels": 11.1}, {"member": "VO(NH2)3", "BEB on Hartree–Fock's levels": 12.1, "BEB on G₀W₀'s levels": 14.2}], "agreement": {"BEB on G₀W₀'s levels against BEB on Hartree–Fock's levels": {"on_each_member's_sign": {"agree": 4, "disagree": 0}, "on_each_pair's_order": {"agree": 6, "disagree": 0}, "mean_difference": 1.46, "mean_absolute_difference_as_percent_of_the_mean_size": 16.9, "mean_absolute_difference_in_changes_between_members_as_percent_of_their_mean_size": 15.5}}}, {"quantity": "the mean static electronic polarisability, in Å³", "methods_and_checks": ["ωB97M-V without its VV10 term, in PySCF, with all electrons in x2c-TZVPPall and diffuse functions. The polarisability is the electronic part alone, from the dipole in small static fields. The check that follows covers only the members that are marked as within it. On 16 measured polarisabilities (of hydrides, halides, three metallocenes and OsO4), ωB97M-V is off by a mean of 0.31 Å³ (3.6%), which passes the limit of 6% that was set beforehand, as do its trends."], "members": [{"member": "VO", "ωB97M-V": 13.0}, {"member": "VO(NH2)", "ωB97M-V": 7.51}, {"member": "VO(NH2)2", "ωB97M-V": 8.56}, {"member": "VO(NH2)3", "ωB97M-V": 10.4}]}]}